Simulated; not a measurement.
{"formula": "BaSrCo2O6", "space_group": "P-6m2", "property": "relaxed structure and formation energy", "method": {"name": "r²SCAN+U (U = 2.3 eV on Co)", "program": "dft", "known_error": "On oxides and halides with a U in our tests, it missed measured formation enthalpies by 0.03 eV per atom and volumes by 1% on average. Its competing phases and elements may have used one too. Put on one zero, their energies agreed within 0.13 meV per atom in nine of ten, but about one magnetic run in fifty ended in another state."}, "notes": ["A learned potential took the relaxation's first steps, and DFT finished it. No distortion of lower symmetry was looked for, except any that an order of spins or orbitals brings, so the crystal may be unstable against one.", "The hull is built from a list of measured and predicted phases of these elements, in the same method. Most of those were relaxed by a learned potential and then loosely by DFT, which in a few left the potential's cell as it was.", "The energies of the metals with a U, and of O₂, F₂ and Cl₂, each have a shift that is fitted to measured formation enthalpies.", "A label such as O1 counts that element's sites, in the structure's order.", "The formation energy is relative to bcc Ba, fcc Sr (ferromagnetic in r²SCAN, unlike the real metal; the moments lower that metal by about 8 meV per Sr atom), Co's fitted energy and O₂'s fitted energy.", "Our list of phases has no other structure of this formula, so none was compared.", "In our tests on oxides, the gap in r²SCAN with a U missed measured ones by 0.5 eV on average, and was about as often too wide as too narrow.", "r²SCAN+U can choose the wrong magnetic order, or give one to a crystal that really has none."], "caution": "Some of these results are doubtful; see the notes after them.", "values": {"formation_energy_eV_per_atom": -1.93, "energy_above_hull_meV_per_atom": 21, "band_gap_eV": 1.35, "gap_is_direct": false, "least_direct_gap_eV": 1.46, "density_g_per_cm3": 5.77, "volume_Å3_per_atom": 12.62, "magnetic_order": "ferromagnetic", "kind_of_order_is_decided_in_this_method": false, "net_moment_μB_per_formula_unit": 2.0, "dimensions_of_bonding": 3, "is_polar": false, "nearest_neighbours_Å": {"Co–O": 1.87, "Ba–O": 2.78, "Sr–O": 2.78}, "neighbours": {"Ba": "12 O (6 at 2.78 and 6 at 2.95 Å) [BaO₁₂ anticuboctahedron]", "Sr": "12 O (6 at 2.78 and 6 at 2.94 Å) [SrO₁₂ anticuboctahedron]", "Co": "6 O at 1.87 Å and 2 Co at 2.36 and 2.37 Å [CoO₆ octahedron, angles 84 to 96°]", "O1": "2 Co at 1.87 Å (78° apart), 2 Ba at 2.78 Å and 2 Sr at 2.94 Å", "O2": "2 Co at 1.87 Å (79° apart), 2 Sr at 2.78 Å and 2 Ba at 2.95 Å"}, "shortest_distances_of_other_pairs_Å": {"Ba–Co": 3.41, "Sr–Co": 3.42, "Ba–Sr": 3.98}, "lowest_mixture_of_other_formulas": [{"formula": "BaCoO3", "space_group": "P6_3/mmc", "share_of_atoms": 0.5, "formation_energy_eV_per_atom": -1.956, "structure_is_from": "the Materials Project"}, {"formula": "Sr6Co5O15", "space_group": "R3", "share_of_atoms": 0.236, "formation_energy_eV_per_atom": -2.112, "structure_is_from": "the Materials Project"}, {"formula": "SrCo3O6", "space_group": "C2", "share_of_atoms": 0.182, "formation_energy_eV_per_atom": -1.619, "structure_is_by_analogy": true}, {"formula": "SrO2", "space_group": "C2/c", "share_of_atoms": 0.082, "formation_energy_eV_per_atom": -2.196, "structure_is_from": "OQMD"}], "energy_above_that_mixture_meV_per_atom": 21}, "structure": {"cell": {"a": 5.547, "c": 4.736}, "sites": [["Ba", "1a", 0, 0, 0], ["Sr", "1d", "1/3", "2/3", 0.5], ["Co", "2i", "2/3", "1/3", 0.2496], ["O", "3j", 0.5153, 0.4847, 0], ["O", "3k", 0.8172, 0.1828, 0.5]], "relaxed_in": "r²SCAN+U (U = 2.3 eV on Co)", "before_relaxation": {"source": "a calculated one from the Materials Project", "space_group": "P-6m2", "cell": {"a": 5.628, "c": 4.744}, "sites": [["Ba", "1a", 0, 0, 0], ["Sr", "1d", "1/3", "2/3", 0.5], ["Co", "2i", "2/3", "1/3", 0.2496], ["O", "3j", 0.5152, 0.4848, 0], ["O", "3k", 0.8175, 0.1825, 0.5]]}}, "notes_on_the_results": {"notes": ["Through its 12 O, Ba shares faces with 2 Ba, 6 Sr and 6 Co, and corners with 6 Ba and 6 Co. Through its 12 O, Sr shares faces with 6 Ba, 2 Sr and 6 Co, and corners with 6 Sr and 6 Co. Through its 6 O, Co shares faces with 3 Ba, 3 Sr and 2 Co, and corners with 3 Ba and 3 Sr.", "The SrO₂ in the mixture lies 9 meV per atom below a measured form, which is in space group I4/mmm (COD 1010114).", "The magnetic order is undecided, since the lowest states are too close to rank with confidence.", "Occupations of the d shells' natural orbitals, out of 1 for each spin, with U = 2.3 eV on Co: Co, majority 1.00, 0.99 × 2, 0.55, 0.54 and minority 0.99, 0.97, 0.44, 0.43, 0.23.", "The electrons with a U may settle in several states, and this is the lowest that a search found in this cell. The orbitals with a U have less symmetry than the starting structure, and the atoms were free to follow.", "The band gap is indirect, from Γ to A. Both edges of the gap belong to the minority spin. The least direct gap within one spin lies at a point near k = (0.23, 0, 0). Here k is in the reciprocal axes of the conventional cell."]}, "run_times": {"relaxation_and_ground_state": ["r²SCAN+U single point (10 atoms, 80 k-points, spin-polarised): 25 s on 4 vCPUs (AMD EPYC).", "r²SCAN+U search for the lowest filling of the orbitals, 4 runs (10 atoms, 3×3×3 k-mesh, spin-polarised, light settings): 15 s to 2.9 min each on 4 vCPUs (AMD EPYC), summing to 6.4 min.", "r²SCAN+U single point, 23 runs: from 10 s (10 atoms, 80 k-points, light settings) to 46 s (10 atoms, 192 k-points, spin-polarised, light settings) on 4 vCPUs (AMD EPYC), summing to 9.0 min.", "r²SCAN+U single point, 4 runs (20 atoms, spin-polarised): from 14 s (96 k-points, light settings) to 23 s (150 k-points) on 16 vCPUs (AMD EPYC), summing to 72 s.", "r²SCAN+U relaxation, 3 runs (10 atoms, 80 k-points, spin-polarised): from 24 s (5 steps) to 41 s (7 steps) on 4 vCPUs (AMD EPYC), summing to 91 s.", "r²SCAN+U relaxation, 6 runs (spin-polarised): from 14 s (10 atoms, 288 k-points, 2 steps) to 50 s (20 atoms, 150 k-points, 2 steps) on 16 vCPUs (AMD EPYC), summing to 3.4 min.", "r²SCAN+U single point with band energies (10 atoms, 300 k-points, bands at 98 k-points, spin-polarised): 21 s on 16 vCPUs (AMD EPYC).", "r²SCAN+U single point with band energies (10 atoms, 300 k-points, bands at 12 k-points, spin-polarised): 48 s on 4 vCPUs (AMD EPYC).", "Together these used 2.5 vCPU-hours."]}}